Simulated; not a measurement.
{"material": "amorphous Lu₀.₈Nb₀.₂O₁.₇ on Ge", "family": "amorphous insulators on silicon, germanium and other cubic channels", "design": {"channel": "Ge", "host": "Lu", "guest": "Nb", "share": 0.2, "nitrogen": 0}, "what": "one periodic stack of amorphous Lu₀.₈Nb₀.₂O₁.₇ and Ge(001), with two interfaces", "formula": "Lu35Nb9Ge88O91", "method": "A stack is periodic, with two abrupt interfaces on Ge(001), and has no native oxide, interlayer, hydrogen or fixed charge. The insulator has just enough extra anions to take the electrons of the faces' cut bonds. The insulator was melted and quenched between the faces by the learned potential PET-MAD, with every mass set to 25 u, under restraints that keep the channel whole, its back bonds free of anions, the anions apart and the film unpolarised. Then r²SCAN relaxed it for up to about eight steps at one k-point, with the channel's inner planes held, and lined up the two sides by the potentials at their atoms. The insulator's edges are medians over 6 cells of the glass alone, which PET-MAD quenched and r²SCAN relaxed. They are from PBE0 with 1/ε∞ of exact exchange, in one snapshot of PET-MAD's zero-point and 300 K vibrations. The channel's edges are HSE06's at r²SCAN's lattice, with the valence edge raised as spin–orbit coupling raises r²SCAN's. The code is our DFT code, but for the channel's lattice and spin–orbit shift and the glass's ε∞, which are VASP's.", "check_against_measurements": {"summary": "This method failed its check, against internal photoemission from one group on 12 channels and photoemission from seven groups on silicon. Between channels, a change in the insulator's conduction edge over the channel's valence edge was 0.68 eV off (root mean square), where 0.5 was allowed and predicting no change gives 0.70. A change of insulator was 0.69 eV off for electrons, against 0.64, and 0.87 for holes, against 0.92. Without silica, both were about twice as far off as predicting no change. Against internal photoemission, the conduction edges of insulators other than silica lay 0.5 eV too low on silicon, on average, and 0.5 eV too high on germanium. Barriers for holes were 0.7 eV too high on average, and Al₂O₃'s and HfO₂'s on silicon 0.9 to 2.3 eV too high. Nine of the alloy channels weren't compared, SiGe among them. The channel's gap, which the barrier for electrons subtracts, is unchecked, as are the density, the permittivity and the bonds.", "properties": {}}, "caveats": ["The potential feels no long-range field, and it sets where the ions near the interface end up, and so the interface's dipole. Melting eight pairs again in r²SCAN moved their mean barriers by up to 0.7 eV, and the standard errors leave that out.", "A stack has a gap if r²SCAN gives it over 0.3 eV at its one k-point. The others are averaged in, and the mean is unsound if they are the majority.", "By our own rule, a cell is partly crystallised if its cations' strongest Bragg peak is over half a perfect crystal's. Glassy ones have 0.15 to 0.4 of it, and some lie between.", "The hybrid's gaps of these glasses can miss those of real films by about 2 eV either way. Silica's is 9.9 eV against a measured 8.9 (Afanas'ev and Stesmans, 2000)."], "this_stack": {"electron_barrier_ev": 1.984, "hole_barrier_ev": 2.845, "r2scan_gap_at_one_k_point_ev": 0.544}, "mean_of_all_stacks": {"electron_barrier_ev": 2.109, "hole_barrier_ev": 2.72, "percent_with_a_gap": 80.0}, "partly_crystallised": false, "strongest_bragg_peak_of_the_cations": 0.29, "mean_atom_of_the_channel_faces": {"bonds_to_insulator_anions": 2.0, "bonds_to_insulator_cations": 0.062, "bonds_along_the_face": 0.125, "share_with_under_four_bonds": 0.0}, "largest_force_left_ev_angstrom": 0.35, "quench_ps": 13.8, "structure_from_learned_potential": {"lattice_angstrom": [[11.361, 0.0, 0.0], [0.0, 11.361, 0.0], [0.0, 0.0, 30.874]], "sites_fractional": [["Ge", 0.9986, 0.01, 0.4628], ["Ge", 0.3061, 0.2776, 0.4622], ["Ge", 0.9955, 0.5224, 0.4636], ["Ge", 0.2178, 0.7424, 0.4786], ["Ge", 0.5477, 0.0472, 0.4556], ["Ge", 0.7079, 0.2107, 0.4555], ["Ge", 0.4937, 0.506, 0.4457], ["Ge", 0.6958, 0.7174, 0.4687], ["Ge", 0.1293, 0.3781, 0.421], ["Ge", 0.3893, 0.1316, 0.4108], ["Ge", 0.127, 0.8756, 0.4189], ["Ge", 0.3539, 0.6434, 0.4141], ["Ge", 0.6268, 0.3698, 0.4097], ["Ge", 0.8712, 0.1238, 0.4134], ["Ge", 0.6228, 0.8735, 0.4163], ["Ge", 0.8583, 0.6332, 0.4179], ["Ge", 0.0027, 0.2532, 0.3712], ["Ge", 0.2508, 0.9998, 0.3707], ["Ge", 0.9977, 0.7531, 0.3715], ["Ge", 0.246, 0.5008, 0.3694], ["Ge", 0.5026, 0.2537, 0.3637], ["Ge", 0.7509, 0.9943, 0.3684], ["Ge", 0.4958, 0.752, 0.3689], ["Ge", 0.7525, 0.5015, 0.3683], ["Ge", 0.125, 0.125, 0.322], ["Ge", 0.375, 0.375, 0.322], ["Ge", 0.125, 0.625, 0.322], ["Ge", 0.375, 0.875, 0.322], ["Ge", 0.625, 0.125, 0.322], ["Ge", 0.875, 0.375, 0.322], ["Ge", 0.625, 0.625, 0.322], ["Ge", 0.875, 0.875, 0.322], ["Ge", 0.0, 0.0, 0.276], ["Ge", 0.25, 0.25, 0.276], ["Ge", 0.0, 0.5, 0.276], ["Ge", 0.25, 0.75, 0.276], ["Ge", 0.5, 0.0, 0.276], ["Ge", 0.75, 0.25, 0.276], ["Ge", 0.5, 0.5, 0.276], ["Ge", 0.75, 0.75, 0.276], ["Ge", 0.125, 0.375, 0.23], ["Ge", 0.375, 0.125, 0.23], ["Ge", 0.125, 0.875, 0.23], ["Ge", 0.375, 0.625, 0.23], ["Ge", 0.625, 0.375, 0.23], ["Ge", 0.875, 0.125, 0.23], ["Ge", 0.625, 0.875, 0.23], ["Ge", 0.875, 0.625, 0.23], ["Ge", 0.0, 0.25, 0.184], ["Ge", 0.25, 0.0, 0.184], ["Ge", 0.0, 0.75, 0.184], ["Ge", 0.25, 0.5, 0.184], ["Ge", 0.5, 0.25, 0.184], ["Ge", 0.75, 0.0, 0.184], ["Ge", 0.5, 0.75, 0.184], ["Ge", 0.75, 0.5, 0.184], ["Ge", 0.125, 0.125, 0.138], ["Ge", 0.375, 0.375, 0.138], ["Ge", 0.125, 0.625, 0.138], ["Ge", 0.375, 0.875, 0.138], ["Ge", 0.625, 0.125, 0.138], ["Ge", 0.875, 0.375, 0.138], ["Ge", 0.625, 0.625, 0.138], ["Ge", 0.875, 0.875, 0.138], ["Ge", 0.0115, 0.9914, 0.0912], ["Ge", 0.2502, 0.251, 0.091], ["Ge", 0.0075, 0.4935, 0.0879], ["Ge", 0.2557, 0.7445, 0.0876], ["Ge", 0.502, 0.0005, 0.0903], ["Ge", 0.7506, 0.2526, 0.091], ["Ge", 0.4975, 0.5059, 0.0899], ["Ge", 0.7544, 0.7454, 0.0916], ["Ge", 0.1394, 0.3688, 0.0375], ["Ge", 0.3737, 0.1279, 0.0453], ["Ge", 0.1402, 0.8725, 0.0395], ["Ge", 0.383, 0.6258, 0.0357], ["Ge", 0.6249, 0.3831, 0.0457], ["Ge", 0.8863, 0.1247, 0.0502], ["Ge", 0.6343, 0.8745, 0.0456], ["Ge", 0.8777, 0.6206, 0.0445], ["Ge", 0.0238, 0.2104, 0.9973], ["Ge", 0.2577, 0.0142, 0.9913], ["Ge", 0.9895, 0.7573, 0.9982], ["Ge", 0.3011, 0.4575, 0.9887], ["Ge", 0.5052, 0.2525, 0.0006], ["Ge", 0.7881, 0.9827, 0.003], ["Ge", 0.4919, 0.7933, 0.9934], ["Ge", 0.7383, 0.5149, 0.9959], ["Lu", 0.267, 0.5748, 0.6643], ["Nb", 0.7871, 0.0203, 0.8407], ["Lu", 0.0204, 0.2845, 0.8816], ["O", 0.0243, 0.3056, 0.813], ["O", 0.9716, 0.2479, 0.5625], ["O", 0.7126, 0.5029, 0.6614], ["O", 0.3406, 0.2223, 0.7386], ["O", 0.4942, 0.2825, 0.6657], ["O", 0.7857, 0.752, 0.6073], ["O", 0.408, 0.9272, 0.987], ["O", 0.6596, 0.9772, 0.7852], ["O", 0.0428, 0.7176, 0.5713], ["O", 0.5858, 0.2086, 0.7585], ["Lu", 0.7117, 0.3275, 0.8131], ["Lu", 0.4553, 0.3708, 0.7291], ["Lu", 0.1524, 0.6146, 0.9083], ["Lu", 0.2057, 0.2628, 0.7879], ["O", 0.4576, 0.5212, 0.6808], ["O", 0.9281, 0.4773, 0.5135], ["O", 0.232, 0.2853, 0.864], ["Nb", 0.2927, 0.0623, 0.7298], ["O", 0.4147, 0.3555, 0.9724], ["Lu", 0.6137, 0.6557, 0.6929], ["O", 0.2245, 0.384, 0.663], ["Lu", 0.2334, 0.6016, 0.8002], ["O", 0.6778, 0.1599, 0.8407], ["O", 0.4539, 0.1076, 0.6014], ["O", 0.0638, 0.5334, 0.7748], ["Lu", 0.5108, 0.053, 0.8267], ["O", 0.9382, 0.9526, 0.5993], ["O", 0.2352, 0.5659, 0.5934], ["O", 0.7789, 0.7441, 0.7927], ["O", 0.7182, 0.24, 0.6753], ["O", 0.8124, 0.3515, 0.8746], ["Lu", 0.5007, 0.0131, 0.9284], ["Lu", 0.8978, 0.8217, 0.5533], ["Nb", 0.6185, 0.0644, 0.7335], ["O", 0.0675, 0.127, 0.4925], ["O", 0.2724, 0.0852, 0.6703], ["O", 0.23, 0.9462, 0.5999], ["O", 0.5543, 0.8203, 0.9408], ["Lu", 0.3996, 0.409, 0.858], ["O", 0.3443, 0.5833, 0.8582], ["O", 0.8862, 0.0195, 0.7908], ["O", 0.5582, 0.7157, 0.8609], ["O", 0.9064, 0.4511, 0.7026], ["Lu", 0.2331, 0.7622, 0.578], ["O", 0.185, 0.1724, 0.5892], ["O", 0.5364, 0.0444, 0.6806], ["O", 0.6955, 0.0356, 0.6151], ["O", 0.2987, 0.749, 0.917], ["Lu", 0.0823, 0.0323, 0.6308], ["Nb", 0.2751, 0.1241, 0.876], ["O", 0.4016, 0.405, 0.4806], ["O", 0.6602, 0.2908, 0.5953], ["O", 0.8968, 0.8789, 0.9782], ["O", 0.1007, 0.0777, 0.9794], ["O", 0.6381, 0.9587, 0.8727], ["O", 0.2768, 0.7562, 0.647], ["O", 0.5203, 0.5785, 0.5781], ["O", 0.2972, 0.0982, 0.8161], ["O", 0.1063, 0.6646, 0.8454], ["Lu", 0.9418, 0.6611, 0.8132], ["O", 0.8342, 0.4889, 0.7941], ["O", 0.5716, 0.4379, 0.832], ["O", 0.5909, 0.5979, 0.4775], ["O", 0.9985, 0.1801, 0.6638], ["O", 0.0203, 0.6872, 0.9492], ["O", 0.5516, 0.6833, 0.756], ["Lu", 0.4033, 0.7948, 0.7536], ["Lu", 0.8475, 0.8583, 0.7491], ["O", 0.7731, 0.021, 0.7103], ["O", 0.3241, 0.4152, 0.7915], ["O", 0.1675, 0.3886, 0.5314], ["Lu", 0.1226, 0.78, 0.7078], ["O", 0.4507, 0.9958, 0.758], ["Nb", 0.5971, 0.1575, 0.6271], ["O", 0.7859, 0.3937, 0.9627], ["O", 0.7773, 0.0467, 0.9506], ["O", 0.8339, 0.2795, 0.7518], ["O", 0.7264, 0.6203, 0.953], ["Lu", 0.3898, 0.9081, 0.6431], ["O", 0.7506, 0.2708, 0.5043], ["O", 0.0884, 0.6376, 0.4858], ["O", 0.9202, 0.9144, 0.4946], ["O", 0.4444, 0.1732, 0.8785], ["O", 0.7929, 0.7482, 0.6936], ["O", 0.4948, 0.0049, 0.5052], ["O", 0.0079, 0.772, 0.7616], ["Lu", 0.5891, 0.7497, 0.5819], ["O", 0.7974, 0.6379, 0.8657], ["O", 0.9962, 0.9371, 0.6888], ["Lu", 0.9595, 0.1172, 0.7274], ["Nb", 0.9679, 0.4054, 0.7683], ["O", 0.2691, 0.6644, 0.7349], ["Lu", 0.709, 0.7801, 0.9004], ["Lu", 0.0436, 0.3585, 0.6635], ["O", 0.3276, 0.7747, 0.8138], ["Lu", 0.5445, 0.4373, 0.6233], ["O", 0.8775, 0.1272, 0.8759], ["Lu", 0.3458, 0.0059, 0.5446], ["Lu", 0.9625, 0.0142, 0.9229], ["O", 0.7186, 0.7601, 0.5225], ["Lu", 0.8126, 0.9117, 0.6481], ["O", 0.0287, 0.4636, 0.8985], ["Lu", 0.6534, 0.617, 0.8116], ["O", 0.2626, 0.4859, 0.9361], ["O", 0.9516, 0.2206, 0.9454], ["O", 0.5453, 0.7849, 0.6524], ["O", 0.112, 0.093, 0.886], ["O", 0.0683, 0.6293, 0.6712], ["Lu", 0.0648, 0.5367, 0.5618], ["O", 0.2252, 0.8715, 0.5132], ["O", 0.4031, 0.364, 0.5892], ["Nb", 0.1192, 0.2317, 0.5383], ["O", 0.0728, 0.3088, 0.733], ["O", 0.2863, 0.8954, 0.714], ["O", 0.43, 0.8515, 0.5768], ["Nb", 0.7507, 0.3739, 0.7046], ["Lu", 0.3613, 0.4991, 0.5467], ["Lu", 0.3248, 0.2477, 0.6325], ["O", 0.1427, 0.0875, 0.7511], ["O", 0.4051, 0.937, 0.8707], ["O", 0.8598, 0.8991, 0.877], ["Lu", 0.853, 0.5095, 0.9096], ["O", 0.3012, 0.6596, 0.5167], ["O", 0.6365, 0.4322, 0.7419], ["Lu", 0.823, 0.3499, 0.5569], ["O", 0.5813, 0.1775, 0.9584], ["O", 0.3088, 0.0673, 0.9377], ["Nb", 0.3954, 0.7616, 0.8705], ["Lu", 0.8883, 0.6144, 0.6521], ["O", 0.2887, 0.1903, 0.5093], ["O", 0.9448, 0.4635, 0.6091], ["Lu", 0.7555, 0.2297, 0.9257]]}, "structure_after_r2scan": {"lattice_angstrom": [[11.361, 0.0, 0.0], [0.0, 11.361, 0.0], [0.0, 0.0, 30.874]], "sites_fractional": [["Ge", 0.9939, 0.9997, 0.4653], ["Ge", 0.3003, 0.2747, 0.4622], ["Ge", 0.0005, 0.5221, 0.4663], ["Ge", 0.2384, 0.722, 0.4771], ["Ge", 0.547, 0.0467, 0.4576], ["Ge", 0.7037, 0.2097, 0.4571], ["Ge", 0.4919, 0.5014, 0.4485], ["Ge", 0.6961, 0.7128, 0.4675], ["Ge", 0.1257, 0.3751, 0.4233], ["Ge", 0.3898, 0.1313, 0.4123], ["Ge", 0.1227, 0.8833, 0.4155], ["Ge", 0.357, 0.6385, 0.412], ["Ge", 0.6262, 0.3687, 0.4099], ["Ge", 0.8712, 0.122, 0.4144], ["Ge", 0.6215, 0.8734, 0.4185], ["Ge", 0.8605, 0.6278, 0.4199], ["Ge", 0.0023, 0.2507, 0.3714], ["Ge", 0.2529, 0.0027, 0.3699], ["Ge", 0.9963, 0.7509, 0.3716], ["Ge", 0.2415, 0.4969, 0.3698], ["Ge", 0.5014, 0.2525, 0.364], ["Ge", 0.7499, 0.9928, 0.369], ["Ge", 0.4982, 0.755, 0.369], ["Ge", 0.7523, 0.5013, 0.3685], ["Ge", 0.125, 0.125, 0.322], ["Ge", 0.375, 0.375, 0.322], ["Ge", 0.125, 0.625, 0.322], ["Ge", 0.375, 0.875, 0.322], ["Ge", 0.625, 0.125, 0.322], ["Ge", 0.875, 0.375, 0.322], ["Ge", 0.625, 0.625, 0.322], ["Ge", 0.875, 0.875, 0.322], ["Ge", 0.0, 0.0, 0.276], ["Ge", 0.25, 0.25, 0.276], ["Ge", 0.0, 0.5, 0.276], ["Ge", 0.25, 0.75, 0.276], ["Ge", 0.5, 0.0, 0.276], ["Ge", 0.75, 0.25, 0.276], ["Ge", 0.5, 0.5, 0.276], ["Ge", 0.75, 0.75, 0.276], ["Ge", 0.125, 0.375, 0.23], ["Ge", 0.375, 0.125, 0.23], ["Ge", 0.125, 0.875, 0.23], ["Ge", 0.375, 0.625, 0.23], ["Ge", 0.625, 0.375, 0.23], ["Ge", 0.875, 0.125, 0.23], ["Ge", 0.625, 0.875, 0.23], ["Ge", 0.875, 0.625, 0.23], ["Ge", 0.0, 0.25, 0.184], ["Ge", 0.25, 0.0, 0.184], ["Ge", 0.0, 0.75, 0.184], ["Ge", 0.25, 0.5, 0.184], ["Ge", 0.5, 0.25, 0.184], ["Ge", 0.75, 0.0, 0.184], ["Ge", 0.5, 0.75, 0.184], ["Ge", 0.75, 0.5, 0.184], ["Ge", 0.125, 0.125, 0.138], ["Ge", 0.375, 0.375, 0.138], ["Ge", 0.125, 0.625, 0.138], ["Ge", 0.375, 0.875, 0.138], ["Ge", 0.625, 0.125, 0.138], ["Ge", 0.875, 0.375, 0.138], ["Ge", 0.625, 0.625, 0.138], ["Ge", 0.875, 0.875, 0.138], ["Ge", 0.0132, 0.9882, 0.0915], ["Ge", 0.2504, 0.2503, 0.0912], ["Ge", 0.0095, 0.4933, 0.0898], ["Ge", 0.2571, 0.7425, 0.0875], ["Ge", 0.5026, 0.9979, 0.0912], ["Ge", 0.7532, 0.2471, 0.0936], ["Ge", 0.4955, 0.5049, 0.091], ["Ge", 0.7526, 0.7467, 0.0936], ["Ge", 0.1371, 0.3693, 0.0375], ["Ge", 0.3714, 0.1206, 0.0467], ["Ge", 0.1389, 0.8672, 0.0393], ["Ge", 0.3862, 0.6265, 0.0343], ["Ge", 0.6191, 0.3685, 0.0519], ["Ge", 0.884, 0.1195, 0.0515], ["Ge", 0.6332, 0.8716, 0.046], ["Ge", 0.8751, 0.6193, 0.0498], ["Ge", 0.0238, 0.2045, 0.0008], ["Ge", 0.2579, 0.0104, 0.9923], ["Ge", 0.9832, 0.7515, 0.0011], ["Ge", 0.2993, 0.4593, 0.9888], ["Ge", 0.4986, 0.2477, 0.0042], ["Ge", 0.7859, 0.9775, 0.0047], ["Ge", 0.4997, 0.7949, 0.9906], ["Ge", 0.7383, 0.4965, 0.0092], ["Lu", 0.238, 0.5734, 0.6669], ["Nb", 0.7682, 0.043, 0.8429], ["Lu", 0.0151, 0.2837, 0.8861], ["O", 0.0001, 0.3251, 0.8184], ["O", 0.9586, 0.254, 0.5612], ["O", 0.6722, 0.4936, 0.6674], ["O", 0.2826, 0.2227, 0.7298], ["O", 0.4708, 0.2702, 0.6686], ["O", 0.7804, 0.7262, 0.6067], ["O", 0.4068, 0.9228, 0.9841], ["O", 0.6123, 0.9757, 0.773], ["O", 0.0478, 0.7087, 0.5666], ["O", 0.5232, 0.1988, 0.7591], ["Lu", 0.692, 0.3505, 0.8289], ["Lu", 0.4164, 0.3561, 0.7337], ["Lu", 0.1388, 0.6051, 0.9085], ["Lu", 0.1692, 0.2576, 0.7868], ["O", 0.4207, 0.5092, 0.6833], ["O", 0.9292, 0.4887, 0.5171], ["O", 0.209, 0.2783, 0.8695], ["Nb", 0.2507, 0.048, 0.7309], ["O", 0.4108, 0.3536, 0.9773], ["Lu", 0.5706, 0.657, 0.6871], ["O", 0.1809, 0.3817, 0.6584], ["Lu", 0.1935, 0.588, 0.8], ["O", 0.6567, 0.1684, 0.8324], ["O", 0.4353, 0.0978, 0.6008], ["O", 0.015, 0.5493, 0.7728], ["Lu", 0.4834, 0.0653, 0.8182], ["O", 0.9146, 0.9368, 0.5993], ["O", 0.2257, 0.5649, 0.5961], ["O", 0.7159, 0.7499, 0.811], ["O", 0.6853, 0.2204, 0.6892], ["O", 0.7803, 0.365, 0.8892], ["Lu", 0.4914, 0.0178, 0.925], ["Lu", 0.8942, 0.8037, 0.5532], ["Nb", 0.6031, 0.0804, 0.7263], ["O", 0.0621, 0.1088, 0.4984], ["O", 0.2573, 0.0547, 0.6693], ["O", 0.2191, 0.9319, 0.5956], ["O", 0.5665, 0.8282, 0.9396], ["Lu", 0.3642, 0.4109, 0.8645], ["O", 0.3017, 0.5813, 0.8581], ["O", 0.8428, 0.0204, 0.7899], ["O", 0.513, 0.7114, 0.8579], ["O", 0.8635, 0.4434, 0.7066], ["Lu", 0.2386, 0.7501, 0.5766], ["O", 0.1662, 0.1614, 0.5908], ["O", 0.516, 0.0336, 0.6793], ["O", 0.6789, 0.0406, 0.6172], ["O", 0.2677, 0.7564, 0.9138], ["Lu", 0.067, 0.0086, 0.6291], ["Nb", 0.2595, 0.1153, 0.876], ["O", 0.3964, 0.4008, 0.4819], ["O", 0.6459, 0.2928, 0.6], ["O", 0.8992, 0.8796, 0.981], ["O", 0.1025, 0.074, 0.9841], ["O", 0.6155, 0.9722, 0.866], ["O", 0.3083, 0.749, 0.6522], ["O", 0.5036, 0.5656, 0.5807], ["O", 0.2779, 0.1084, 0.8146], ["O", 0.0715, 0.6518, 0.8476], ["Lu", 0.9007, 0.664, 0.8203], ["O", 0.7955, 0.503, 0.8008], ["O", 0.536, 0.4461, 0.8393], ["O", 0.5892, 0.5951, 0.4788], ["O", 0.991, 0.1603, 0.6653], ["O", 0.0062, 0.6684, 0.9543], ["O", 0.513, 0.6978, 0.7498], ["Lu", 0.3449, 0.7882, 0.7453], ["Lu", 0.7636, 0.8472, 0.7555], ["O", 0.7539, 0.0026, 0.7075], ["O", 0.2931, 0.4071, 0.7928], ["O", 0.1573, 0.388, 0.5363], ["Lu", 0.0539, 0.7645, 0.7169], ["O", 0.3895, 0.9801, 0.755], ["Nb", 0.574, 0.1565, 0.6264], ["O", 0.8118, 0.3813, 0.9795], ["O", 0.7685, 0.0459, 0.9537], ["O", 0.7877, 0.2979, 0.7635], ["O", 0.7024, 0.5899, 0.9666], ["Lu", 0.3946, 0.9107, 0.6365], ["O", 0.737, 0.2747, 0.5059], ["O", 0.1006, 0.6409, 0.4777], ["O", 0.9136, 0.8997, 0.4942], ["O", 0.428, 0.1671, 0.878], ["O", 0.7516, 0.7322, 0.698], ["O", 0.4927, 0.0145, 0.508], ["O", 0.9339, 0.7844, 0.7676], ["Lu", 0.5777, 0.7346, 0.5756], ["O", 0.803, 0.6477, 0.8801], ["O", 0.9718, 0.9199, 0.6853], ["Lu", 0.9357, 0.074, 0.7236], ["Nb", 0.9314, 0.4099, 0.7715], ["O", 0.2178, 0.6499, 0.7341], ["Lu", 0.683, 0.7895, 0.8837], ["Lu", 0.006, 0.343, 0.6672], ["O", 0.2852, 0.7649, 0.8088], ["Lu", 0.516, 0.4282, 0.627], ["O", 0.8595, 0.143, 0.8791], ["Lu", 0.3322, 0.0013, 0.5405], ["Lu", 0.9471, 0.0097, 0.9231], ["O", 0.7157, 0.7532, 0.522], ["Lu", 0.7793, 0.8926, 0.6466], ["O", 0.0202, 0.4536, 0.908], ["Lu", 0.5928, 0.6099, 0.8039], ["O", 0.2704, 0.4825, 0.9342], ["O", 0.9523, 0.2088, 0.9488], ["O", 0.5617, 0.7978, 0.6425], ["O", 0.0993, 0.0767, 0.8867], ["O", 0.0311, 0.6288, 0.6686], ["Lu", 0.0507, 0.5264, 0.5726], ["O", 0.2324, 0.8584, 0.5054], ["O", 0.3774, 0.3461, 0.594], ["Nb", 0.1087, 0.2273, 0.5406], ["O", 0.0364, 0.3182, 0.7364], ["O", 0.1968, 0.8887, 0.7239], ["O", 0.423, 0.8452, 0.5713], ["Nb", 0.7079, 0.3713, 0.7138], ["Lu", 0.3389, 0.4762, 0.549], ["Lu", 0.2935, 0.2369, 0.6402], ["O", 0.1024, 0.0886, 0.7565], ["O", 0.3777, 0.9387, 0.8671], ["O", 0.8384, 0.9122, 0.8772], ["Lu", 0.8487, 0.5207, 0.9241], ["O", 0.3126, 0.6461, 0.5187], ["O", 0.5936, 0.4399, 0.7494], ["Lu", 0.8078, 0.3553, 0.5591], ["O", 0.5738, 0.1774, 0.9606], ["O", 0.3015, 0.0673, 0.9386], ["Nb", 0.3556, 0.7667, 0.8649], ["Lu", 0.8487, 0.6004, 0.6552], ["O", 0.2773, 0.1914, 0.51], ["O", 0.9103, 0.453, 0.613], ["Lu", 0.7566, 0.2379, 0.9396]]}, "definitions": "The barrier for holes is the channel's valence edge less the insulator's, and that for electrons is the insulator's conduction edge less the channel's. By our own rule, the glass's valence edge passes over one filled level for every 20 anions, which in oxides usually puts it 0.2 to 0.7 eV under the highest, and with nitrogen can put it further. Its conduction edge passes over up to as many empty levels that are spread over fewer than ten atoms.", "run_times": ["r²SCAN and HSE06 on the channel's crystal in our DFT code (8 atoms): 44 s on 16 vCPUs (Intel Xeon).", "melt, quench and vibrations of the glass with PET-MAD, 6 runs (97 atoms): 1,329 to 2,010 s each on 4 vCPUs (AMD EPYC).", "r²SCAN relaxation of the glass in our DFT code, 6 runs (97 atoms): 273 to 739 s each on 16 vCPUs (AMD EPYC, Intel Xeon).", "levels of the glass in our DFT code, once with HSE06 and twice with dielectric-dependent PBE0, 6 runs (97 atoms): 426 to 584 s each on 16 vCPUs (AMD EPYC).", "melt and quench of the insulator on the channel with PET-MAD, 10 runs (223 atoms): 805 to 1,343 s each on 16 vCPUs (AMD EPYC).", "r²SCAN relaxation of the stack in our DFT code, 10 runs (223 atoms): 290 to 1,393 s each on 16 vCPUs (AMD EPYC, Intel Xeon)."]}